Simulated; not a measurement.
{"formula": "VAl14", "space_group": "P4_2/mnm", "property": "orbital make-up of the electronic states", "method": {"name": "r²SCAN, with Löwdin's projections of the states", "program": "our DFT code", "known_error": "In our tests on 61 crystals, our DFT code and VASP agreed within 0.05 eV on a centre and 1 point on a share nine times in ten, but another choice of orbitals often changes a share by 10 to 60% of itself, and typically moves a centre by 0.1 eV, or by 0.3 for an early metal's d and 0.7 for a metal's p."}, "notes": ["Our DFT code projects the states on free atoms' orbitals, made orthogonal by Löwdin's method, and our own script averages over energy, so counts and shares are approximate.", "A shell's centre is the mean energy of the middle 80% of its filled states, over all its element's atoms, and its marks are the means around their 10% and 90% points. Its count includes its share of the bonds, so a formally empty shell has one too.", "Energies are from the Fermi level, and states are counted down to −17 eV. A shell may have gaps between its marks, so its centre is a mean and needn't be a level. Weight in a distant band can pull a mark far out, and the centre too.", "Densities of states are of both spins, and are converged to about 5%, except beside narrow peaks and in dips. Those at the Fermi level are averaged over about 0.1 eV, so beside a steep edge they take in its tail.", "The rest of the states lies in shells that aren't named, such as most elements' outer s, or in no orbital, as between the atoms. Most metals' empty p shells aren't projected on, so their neighbours' counts and shares take in part of that weight."], "values": {"filled_shells": {"V 3d": {"electrons_per_atom": 4.2, "centre_eV": -1.62, "lower_mark_eV": -4.2, "upper_mark_eV": -0.4}, "Al 3p": {"electrons_per_atom": 2.1, "centre_eV": -4.43, "lower_mark_eV": -8.9, "upper_mark_eV": -0.9}}, "states_at_the_fermi_level_per_eV_per_atom": 0.42, "mean_states_per_eV_per_atom_in_ranges_from_the_fermi_level": {"−1.5 to 0 eV": 0.41, "−0.3 to 0 eV": 0.38, "0 to 0.3 eV": 0.49, "0 to 1.5 eV": 0.46}, "shares_at_the_fermi_level_percent": {"Al 3p": 53, "V 3d": 22, "the rest": 25}, "states_at_the_fermi_level_per_eV_per_atom_of_its_element": {"V 3d": 1.4, "Al 3p": 0.24}}, "structure": {"cell": {"a": 9.592, "c": 5.17}, "sites": [["V", "2a", 0, 0, 0], ["Al", "4f", 0.404, 0.404, 0], ["Al", "8i", 0.0721, 0.7362, 0], ["Al", "8i", 0.1304, 0.457, 0], ["Al", "8j", 0.172, 0.172, 0.2504]], "relaxed_in": "r²SCAN", "starting_structure": "a calculated one from the Open Quantum Materials Database"}, "ground_state": {"method": "r²SCAN", "program": "our DFT code", "energy_above_hull_meV_per_atom": 93, "magnetic_order": "none"}, "notes_on_the_results": {"notes": ["Within 1.5 eV of the Fermi level the density of states, per eV and atom and averaged over about 0.1 eV, is highest (0.60) at the upper end of that range. Within 1.5 eV of the Fermi level it is lowest (0.34) at −0.45 eV."]}, "run_times": {"this_property": ["Our DFT code, r²SCAN single point with density of states (30 atoms, 112 k-points, 637-point k-mesh for the density of states): 56 s on 16 vCPUs (Intel Xeon)."]}}